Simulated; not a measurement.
{"defect": "a vacancy of O", "passivant": "NH", "place": "5.7 Å into the amorphous SiO₂ from interface 1, amorphous InGaZnO₄ under amorphous SiO₂", "stack": "amorphous SiO₂ on amorphous InGaZnO₄ (model 2)", "series": ["the passivants of one O vacancy (at O130, a vacancy of O) in a stack of amorphous SiO₂ on amorphous InGaZnO₄ (model 2), by the passivant", "NH at the O vacancy of amorphous SiO₂ in a stack of amorphous SiO₂ on amorphous InGaZnO₄ (model 2), by its depth at interface 1, amorphous InGaZnO₄ under amorphous SiO₂"], "model": "The clean cell has 245 atoms and is 11.0 × 11.0 Å in the plane. It repeats 14 Å of amorphous InGaZnO₄ and 13 Å of amorphous SiO₂, with no vacuum. The periodic stack has 14 Å of amorphous InGaZnO₄ and 13 Å of amorphous SiO₂, with two abrupt interfaces and no hydrogen. Both glasses were melted and quenched together, with walls to keep their cations from mixing, on the learned potential NEP89, and then annealed on the learned potential PET-MAD, while a restraint kept the layers from polarising along the normal. This one was chosen from 8 that r²SCAN relaxed, by their energies, gaps, built-in fields and odd coordinations. r²SCAN aged it by keeping whichever of 280 local disturbances lowered it, and relaxed its atoms and its period at a fixed area. It is one model of many possible local structures.", "method": "Plane-wave PAW DFT in our DFT code, with waves that fade out about a cutoff of 510 eV and end at 561, the one k-point (¼, ¼, ¼) and 0.01 eV of Gaussian smearing. The meta-GGA r²SCAN and the screened hybrid HSE06 each relaxed all the atoms, at a fixed lattice. The learned potential PET-MAD, which knows no charge, relaxed 48 starts of the bare defect and 84 with the passivant, and proposed their forms. Rough neutral single points, and then the relaxed states' orbitals, suggested which charges could be stable with the Fermi level between about -1.1 and 4.2 eV on HSE06's scale below. No charge past ±4 was tried, nor past ±2 in a cell that differs from the clean one only by an O atom or an added H. This case is an exception, as its search went on to +6. r²SCAN relaxed the likeliest forms, and any that were built by rule, with the charge +2, +1 or 0 when bare and +6, +2, +1 or 0 with the passivant. In each charge that the bare defect or the passivated one held, it also relaxed any new form among the lowest two that another learned potential found from those forms and 32 or more distortions. For the bare and the passivated defect that search had two rounds, whose starts and forms are counted together, repeats included. The second had more and other distortions, and handed up to twice as many forms to r²SCAN. There were also starts with the guest bonded to nearby O atoms, as nitrite, sulfite or selenite, and with any H of its own as a proton beside it. HSE06 relaxed the lowest of them, and further starts. Each charge's lowest state was then solved again with a free spin and a search for lower electronic states. A charge counts only if it stays at the defect, and its periodic images are removed by this study's own solution of Komsa and Pasquarello's model for layered dielectrics. The single points are only of the charges that HSE06 holds. So small a cell can't show a shallow level. A layer's band edges are calculated apart, in the same functional on a k-mesh, and lined up by the potential at its inner atoms. They are the bulk material's, and lack a thin layer's confinement, though a monolayer's are those of the lone sheet. A crystal's have r²SCAN's shift from spin–orbit coupling, which nothing else has, and a glass's lie in the tails of its bands. No energy has vibrations or temperature.", "known_errors": "Against 10 measured activation energies of H₂'s reaction with dangling bonds and of the H's loss, with zero-point terms, HSE06 was 0.35 eV off on average (16% of their size). That missed our marks, but beat predicting no change between like cases. The others' mean misses were: HISS 0.36 eV (17%), r²SCAN 0.39 eV (18%). At the Si and Ge of a channel, its barriers counted from H₂ in the gas were on average 0.33 eV too low (21%), and its energies to free an H atom 0.48 eV too high (18%). Some of the measured barriers count from H₂ dissolved in the oxide, which could move that first error by 0.1 eV (6%) either way. Those are all in Si, SiGe, SiC or SiO₂, and no other material's, passivant's or step's energy was checked. r²SCAN's anharmonic X–H stretches were on average 2.6% from 12 measured ones, some of them on free surfaces. That failed our check, as it did no better between like cases than predicting no change. Against 10 measured levels of dangling bonds at Si and SiC under SiO₂, HSE06 was 0.58 eV off on average (28% of the gap). That failed our check, as it did no better between like cases than predicting no change. On Si its +1/0 levels were on average 0.31 eV too low (28%), and its 0/−1 levels 0.13 eV too high (12%). On SiC those of a C adatom over a second-layer C, which may not be the measured centre, were 2.01 eV too high (62%). Against 46 measured levels of main-group defects in bulk crystals, placed in the middle of such stacks' channels, HSE06 gave a value for 43, and was 0.13 eV off on average (7% of the gap). That missed our marks, but beat predicting no change between like cases. Against 24 measured levels of transition metals placed likewise, HSE06 was 0.18 eV off on average (13% of the gap). That passed our check. Against 9 measured levels in insulators, which are less surely assigned, HSE06 gave a value for 7, and was 0.54 eV off on average (8% of the insulator's calculated gap), mostly too low. That missed our marks, but beat predicting no change between like cases. Against 36 measured valence offsets at insulators, HSE06 was 0.73 eV off on average (36% of their size), mostly too low. That missed our marks, but beat predicting no change between like cases. HSE06's isotropic hyperfine couplings were a median of 22% from 9 measured ones. That missed our marks, but beat predicting no change between like cases. This stack's HSE06 barrier for holes from amorphous InGaZnO₄ into amorphous SiO₂, as a mean over its interfaces, is 0.48 eV (30%) under one laboratory's measurement. A 4×4 k-mesh moved r²SCAN's formation energies of seven defects by up to 0.03 eV (about 1%) in a stack on Si that is 12 Å wide, and a Si vacancy's by 0.18 eV (about 5%) in one of 11 Å. The search for forms had one round unless the method says two, and it can miss a lower one, above all in a glass. After one round, a harder search put some charge over 0.1 eV lower in r²SCAN in 18 of 70 random defects, by 0.55 eV on average (19% of those formation energies) and up to 1.3. After two, a third round did so in 8 of 50 others, by 0.47 eV on average (23% of those formation energies) and up to 1.0. A state with fewer than two unpaired electrons had our DFT code's light search for lower electronic states, and its standard one lowered none of 180 such states. In 139 defects, VASP's r²SCAN levels on the same structures differed by 0.02 eV on average (0.8% of the first layer's HSE06 gap). In 73 cases drawn at random, a wider search from another seed found a passivated form over 0.1 eV lower in r²SCAN for 21, by up to 3.44 eV (74% of its binding energy). In 69 cases, VASP's r²SCAN binding energy on the same structures differed by 0.03 eV on average (0.5%).", "notes": ["Bare: The defect may have further levels in its own layer's wider gap, since a charge whose orbital lies in the bands of amorphous InGaZnO₄ can't be kept on it here.", "Bare: At a level outside the gap of amorphous InGaZnO₄, one of the two charges would in time give its carrier to those bands. It stays at the defect here, since this thin cell's gap is wider or its own atoms hold it.", "With the passivant: None of the other charges that were tried gave HSE06 a deep level in that range. This cell can't show a shallow level.", "With the passivant: The defect may have further levels in its own layer's wider gap, since a charge whose orbital lies in the bands of amorphous InGaZnO₄ can't be kept on it here."], "conventions": "Edges, levels and orbitals count from each functional's own valence edge of amorphous InGaZnO₄, where that layer comes nearest to the bare defect. A built-in field makes that edge vary with depth, which moves any energy that changes the charge. A binding energy is what it takes to remove the passivant, and a reaction energy is negative where passivation gives energy off. An energy at an edge or at mid-gap has the Fermi level there in amorphous InGaZnO₄, and each defect in its lowest held charge. Atoms keep their numbers in the clean stack, added ones follow those, and z runs across the layers. Each near atom is at its periodic image nearest the defect, so a bond may cross the cell's edge. An IAO charge is an atom's charge in our DFT code's intrinsic atomic orbitals.", "band_edges_eV": {"HSE06": {"amorphous InGaZnO₄": {"valence": 0.0, "conduction": 2.62}, "amorphous SiO₂": {"valence": -1.16, "conduction": 6.31}}, "HISS": {"amorphous InGaZnO₄": {"valence": 0.0, "conduction": 3.55}, "amorphous SiO₂": {"valence": -1.31, "conduction": 7.24}}, "TASK": {"amorphous InGaZnO₄": {"valence": 0.0, "conduction": 2.47}, "amorphous SiO₂": {"valence": -1.36, "conduction": 7.13}}, "r²SCAN": {"amorphous InGaZnO₄": {"valence": 0.0, "conduction": 1.51}, "amorphous SiO₂": {"valence": -1.13, "conduction": 5.24}}}, "binding_energy_eV": {"against a free NH radical": {"with both in charge 0": {"HSE06": 5.83, "HISS": 5.96, "r²SCAN": 5.99}, "at the valence edge": {"HSE06": 2.54, "HISS": 1.75, "r²SCAN": 4.43}, "at mid-gap": {"HSE06": 5.17, "HISS": 5.31, "r²SCAN": 5.94}, "at the conduction edge": {"HSE06": 5.83, "HISS": 5.96, "r²SCAN": 5.99}}}, "reaction_energy_at_mid-gap_eV": {"exchanging atoms with N₂ molecules and H₂ molecules": {"HSE06": -1.7, "HISS": -2.0, "r²SCAN": -2.48}, "from NH₃, giving off H₂": {"HSE06": -0.59, "HISS": -0.77, "r²SCAN": -1.49}}, "effect on the gap of amorphous InGaZnO₄": {"bare, it has a deep level in the gap; with the passivant, it is neutral across the gap": ["HSE06", "HISS", "r²SCAN"]}, "lowest_held_charges_as_the_Fermi_level_rises_through_that_gap": {"bare": {"HSE06": ["+2", "0"], "HISS": ["+2", "0"], "TASK": ["+2", "0"], "r²SCAN": ["+2", "0"]}, "passivated": {"HSE06": ["0"], "HISS": ["0"], "r²SCAN": ["0"]}}, "charge_transition_levels_eV": {"bare": {"+2/+1, which are never the lowest together in HSE06": {"HSE06": 2.92, "HISS": 3.36, "TASK": 2.47, "r²SCAN": 1.9}, "+2/0": {"HSE06": 1.64, "HISS": 2.1, "TASK": 1.14, "r²SCAN": 0.78}, "+1/0, which are never the lowest together in HSE06": {"HSE06": 0.37, "HISS": 0.85, "TASK": -0.2, "r²SCAN": -0.34}}, "passivated": "No deep level was found."}, "agreement_of_the_functionals": {"spread_of_the_binding_energy_at_mid-gap": "0.77 eV, or 15% of HSE06's binding energy", "all_give_the_reaction_with_the_elements_one_sign": true, "all_give_one_effect_on_the_gap": true}, "bare_at_mid-gap_in_HSE06": [{"charge": "+2", "net_spin_moment_mu_B": 0, "atoms": [{"atom": "Si170", "bonds_angstrom": {"O118": 1.572, "O194": 1.584, "O97": 1.634, "O91": 1.785}, "bond_angles_degrees": [86.4, 110.7, 111.2, 111.3, 112.0, 122.4], "iao_charge": 1.85, "iao_charge_in_the_clean_stack": 1.85}, {"atom": "Si152", "bonds_angstrom": {"O220": 1.585, "O213": 1.597, "O95": 1.636, "O237": 1.783}, "bond_angles_degrees": [85.5, 110.4, 111.8, 112.9, 115.6, 118.1], "iao_charge": 1.86, "iao_charge_in_the_clean_stack": 1.85}, {"atom": "In34", "bonds_angstrom": {"O98": 2.012, "O222": 2.097, "O78": 2.102, "O183": 2.244, "O82": 2.284}, "iao_charge": 1.28, "iao_charge_in_the_clean_stack": 1.29}, {"atom": "O192", "bonds_angstrom": {"Si158": 1.597, "In36": 2.28, "In23": 2.307}, "bond_angles_degrees": [91.8, 100.2, 105.3], "iao_charge": -0.9, "iao_charge_in_the_clean_stack": -0.91}], "distances_across_the_defect_angstrom": {"Si170–Si152": 4.5}, "new_bonds_angstrom": {"In36–O192": 2.28, "O91–Si170": 1.79, "Si152–O237": 1.78}, "broken_bonds_angstrom": {"In34–O192": 3.14}, "largest_move_of_a_host_atom_angstrom": {"within 5 Å": 1.49, "beyond": 0.94}, "included_correction_for_periodic_images_eV": 0.51}], "passivated_in_HSE06": [{"charge": "0", "net_spin_moment_mu_B": 0, "atoms": [{"atom": "N246", "bonds_angstrom": {"H247": 1.015, "Si170": 1.687, "Si152": 1.695}, "bond_angles_degrees": [108.8, 111.4, 138.4], "iao_charge": -1.1}, {"atom": "H247", "bonds_angstrom": {"N246": 1.015}, "iao_charge": 0.33}], "new_bonds_angstrom": {"Si152–N246": 1.7, "Si170–N246": 1.69, "N246–H247": 1.01}, "largest_move_of_a_host_atom_angstrom": {"within 5 Å": 0.16, "beyond": 0.09}, "localised_orbitals": [{"eV": -0.15, "spin": "both", "filling": 1.0, "share_on_the_near_atoms": 0.8, "largest_shares": {"N246": 0.5}}], "included_correction_for_periodic_images_eV": 0.0, "near_atoms_angstrom": {"N246": [0.01, -0.16, -0.48], "H247": [-0.01, 0.16, 0.48], "Si152": [-1.33, -1.17, -0.74], "Si170": [1.46, 0.22, -1.24], "O213": [-2.53, -0.3, -0.04], "O194": [2.61, -0.66, -0.53], "O91": [-0.15, 2.76, 0.15], "O97": [1.93, 1.76, -1.0], "O220": [-1.14, -2.62, 0.01], "O118": [1.3, -0.19, -2.79], "Si167": [-2.88, 1.27, 0.11], "O95": [-1.56, -1.48, -2.32], "Si169": [1.45, 2.9, 0.05], "O235": [1.41, -2.88, 0.53], "O203": [-2.28, 2.06, -1.22], "Si145": [2.63, -2.25, -0.31], "O229": [-2.32, 2.25, 1.35], "Si171": [0.06, -3.7, 0.18], "O226": [2.06, 2.77, 1.51]}}], "hydrogen's_vibrations_in_r²SCAN": {"charge": "0", "stretches_with_only_that_bond's_atoms_moving_per_cm": [{"bond": "N246–H247", "length_angstrom": 1.017, "with_H": {"harmonic": 3492, "anharmonic_fundamental": 3352}, "with_D": {"harmonic": 2552, "anharmonic_fundamental": 2476}}]}, "charges_tried_and_not_held_with_the_passivant": {"HSE06": {"+6": "the charge or a change of bonds went elsewhere in the stack", "+1": "a hole lay in the stack's own filled states, wholly or in part"}, "r²SCAN": {"+6": "a hole lay in the stack's own filled states, wholly or in part", "+2": "a hole lay in the stack's own filled states, wholly or in part"}}, "run_times": ["r²SCAN relaxation in our DFT code, 28 runs (244 to 246 atoms): 64 to 894 s each on 16 vCPUs (AMD EPYC, AMD EPYC 9755, Intel Xeon, Intel Xeon 6975P-C, Intel Xeon Platinum 8488C).", "search of the defect's forms with the learned potential PET-MAD, 4 runs (244 to 246 atoms): 373 to 530 s each on 16 vCPUs (AMD EPYC, Intel Xeon).", "r²SCAN single point with a search for lower states in our DFT code, 5 runs (244 to 246 atoms): 119 to 650 s each on 16 vCPUs (AMD EPYC, AMD EPYC 9755).", "r²SCAN rough single points on the proposed forms in our DFT code, 8 runs (244 to 246 atoms): 73 to 254 s each on 16 vCPUs (AMD EPYC, AMD EPYC 9755, Intel Xeon 6975P-C).", "relaxations with a learned potential, and not DFT, 7 runs (244 to 246 atoms): 6 to 15 s each on one shared H100.", "HSE06 relaxation in our DFT code, 2 runs (245 to 246 atoms): 499 to 741 s each on 16 vCPUs (AMD EPYC, AMD EPYC 9755).", "HSE06 single point with a search for lower states in our DFT code, 4 runs (244 to 245 atoms): 33 to 75 s each on one H200.", "HSE06 relaxation in our DFT code, 4 runs (244 atoms): 19 to 28 s each on one H200.", "HSE06 relaxation in our DFT code (246 atoms): 2,528 s on 32 vCPUs (Intel Xeon).", "HSE06 single point with a search for lower states in our DFT code (246 atoms): 40 s on one H100.", "r²SCAN relaxation in our DFT code, 5 runs (246 atoms): 20 to 34 s each on one H100.", "HSE06 relaxation in our DFT code, 2 runs (246 atoms): 82 to 95 s each on one H100.", "HISS single point with a search for lower states in our DFT code, 4 runs (244 to 245 atoms): 61 to 87 s each on one H200.", "TASK single point with a search for lower states in our DFT code, 4 runs (244 to 245 atoms): 170 to 557 s each on 16 vCPUs (AMD EPYC, Intel Xeon).", "HISS single point with a search for lower states in our DFT code (246 atoms): 671 s on 32 vCPUs (AMD EPYC).", "r²SCAN displacements of hydrogen in our DFT code (246 atoms): 851 s on 16 vCPUs (Intel Xeon)."]}